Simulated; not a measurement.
{"formula": "LaAu2(SO4)4", "space_group": "C2/m", "property": "electronic permittivity and Born charges", "method": {"name": "HSE06 perturbation theory, with the ions held, on the structure from r²SCAN, in its magnetic order", "program": "dft", "known_error": "In our tests of HSE06 on 15 magnetic insulators, beside four in which it gave no value or didn't finish, the electronic permittivity was typically 6% from the measured one, and no crystal's mean error was much over 10%, except in two compounds of Eu, whose values were 20 and 51% too high, but no tested crystal had a moment on a 4d or 5d metal."}, "notes": ["The indices and the reflectance, at normal incidence, hold well below the gap and above the vibrations, and the polarisability is by Clausius and Mossotti's relation. A single permittivity is a mean over directions, and the single index and the reflectance follow from the mean electronic permittivity. The principal indices are listed lowest first, and the birefringence is their spread.", "Tensors have x along a and y in the plane of a and b, and a Born tensor is that of the atom at its site's listed position, with a row for each direction of the field. An element's sites are numbered in the structure's order.", "The structure's stability wasn't tested in HSE06.", "The values leave out spin–orbit coupling.", "The remaining notes are on the crystal's structure and ground state.", "r²SCAN can choose the wrong magnetic order, or give one to a crystal that really has none."], "caution": "Some of these results are doubtful; see the notes after them.", "structure": {"cell": {"a": 9.143, "b": 9.056, "c": 8.73, "beta": 108.98}, "sites": [["La", "2a", 0, 0, 0], ["Au", "2c", 0, 0, 0.5], ["Au", "2d", 0, 0.5, 0.5], ["S", "8j", 0.1683, 0.2519, 0.736], ["O", "8j", 0.0246, 0.3502, 0.675], ["O", "8j", 0.1397, 0.1632, 0.8626], ["O", "8j", 0.1795, 0.1589, 0.6001], ["O", "8j", 0.1934, 0.1572, 0.207]], "relaxed_in": "r²SCAN", "starting_structure": "a guess, made by putting other elements into another crystal's structure, and relaxing or resizing it with learned potentials"}, "values": {"electronic_permittivity": 2.97, "refractive_index": 1.72, "principal_refractive_indices": [1.551, 1.75, 1.854], "birefringence": 0.303, "reflectance_below_the_gap": 0.07, "electronic_polarisability_Å3_per_formula_unit": 32.3, "electronic_permittivity_tensor": [[2.48, 0, 0.21], [0, 3.44, 0], [0.21, 0, 2.99]], "born_charges_e": [{"site": "La", "mean": 5.12, "tensor": [[4.62, 0, 0.78], [0, 4.96, 0], [-0.68, 0, 5.78]]}, {"site": "Au1", "mean": 2.05, "tensor": [[1.59, 0, 0.69], [0, 3.2, 0], [1.01, 0, 1.36]]}, {"site": "Au2", "mean": 2.31, "tensor": [[0.85, 0, 0.17], [0, 3.54, 0], [-0.03, 0, 2.54]]}, {"site": "S", "mean": 4.02, "tensor": [[3.21, 0.71, 0.26], [-1.58, 4.78, 0.47], [0.93, -0.22, 4.06]]}, {"site": "O1", "mean": -1.41, "tensor": [[-0.99, 0.32, -0.27], [1.19, -2.03, 0.94], [-0.78, 0.91, -1.22]]}, {"site": "O2", "mean": -1.77, "tensor": [[-1.31, -0.63, 0.51], [-0.44, -1.89, 0.83], [0.6, 0.96, -2.09]]}, {"site": "O3", "mean": -1.46, "tensor": [[-0.82, -0.28, -0.16], [0.26, -2.05, -1.26], [0.02, -0.71, -1.5]]}, {"site": "O4", "mean": -1.75, "tensor": [[-1.85, -0.96, -0.76], [-0.56, -1.73, -0.63], [-0.85, -0.69, -1.67]]}]}, "ground_state": {"method": "r²SCAN", "program": "dft", "energy_above_hull_meV_per_atom": 3, "magnetic_order": "ferromagnetic", "kind_of_order_is_decided_in_this_method": false}, "notes_on_the_results": {"notes": ["Where the gap without exact exchange is narrow or closed, as it is here, HSE06's electronic permittivity can be far off.", "The remaining notes are on the crystal's structure and ground state.", "The magnetic order is undecided, since the lowest states are too close to rank with confidence.", "The gap depends on the order: in r²SCAN and on the same k-points, another state, with opposed spins and no net moment, has a gap that is 0.05 eV wider.", "Without a U, the gap in r²SCAN of a compound with moments on an open d shell can be several times too narrow."]}, "run_times": {"this_property": ["HSE06 single point (23 atoms, 30 k-points, spin-polarised): 50 s on 16 vCPUs (AMD EPYC).", "HSE06 DFPT permittivity and Born charges with their ground state (23 atoms, 30 k-points, further k-points of its own for the field's response, spin-polarised): 9.8 min on 32 vCPUs (AMD EPYC).", "Together these used 5.4 vCPU-hours."]}}